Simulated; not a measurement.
{"formula": "NdIr3B2", "space_group": "P6/mmm", "property": "orbital make-up of the electronic states", "method": {"name": "r²SCAN, with Löwdin's projections of the states", "program": "our DFT code", "known_error": "In our tests on 61 crystals, our DFT code and VASP agreed within 0.05 eV on a centre and 1 point on a share nine times in ten, but another choice of orbitals often changes a share by 10 to 60% of itself, and typically moves a centre by 0.1 eV, or by 0.3 for an early metal's d and 0.7 for a metal's p."}, "notes": ["Our DFT code projects the states on free atoms' orbitals, made orthogonal by Löwdin's method, and our own script averages over energy, so counts and shares are approximate.", "A shell's centre is the mean energy of the middle 80% of its filled states, over all its element's atoms, and its marks are the means around their 10% and 90% points. Its count includes its share of the bonds, so a formally empty shell has one too.", "Energies are from the Fermi level, and states are counted down to −12 eV, or −17 for Nd 5d and B 2p. A shell may have gaps between its marks, so its centre is a mean and needn't be a level. Weight in a distant band can pull a mark far out, and the centre too.", "Densities of states are of both spins, and are converged to about 5%, except beside narrow peaks and in dips. Those at the Fermi level are averaged over about 0.1 eV, so beside a steep edge they take in its tail.", "The rest of the states lies in shells that aren't named, such as most elements' outer s, or in no orbital, as between the atoms. Most metals' empty p shells aren't projected on, so their neighbours' counts and shares take in part of that weight.", "The d shell of Nd is wide enough to take in part of the neighbours' states, so its weight in the filled states and at the Fermi level can be too high.", "These states are calculated without spin–orbit coupling, which would split Ir 5d.", "The remaining notes are on the crystal's structure and ground state.", "Nd is calculated as trivalent, with its 4f electrons held in the core, so their moment and levels are left out. Its PAW file is pslibrary's, regenerated with an added f projector that was set by agreement with VASP.", "The ground state's values with spin–orbit coupling are our DFT code's without it, plus the changes that VASP finds in r²SCAN, since our DFT code can't add it with our PAW files that hold 4f electrons in the core."], "values": {"filled_shells": {"Nd 5d": {"electrons_per_atom": 2.2, "centre_eV": -3.4, "lower_mark_eV": -7.4, "upper_mark_eV": -0.8}, "Ir 5d": {"electrons_per_atom": 7.8, "centre_eV": -3.67, "lower_mark_eV": -6.9, "upper_mark_eV": -1.4}, "B 2p": {"electrons_per_atom": 2.5, "centre_eV": -4.96, "lower_mark_eV": -7.7, "upper_mark_eV": -1.5}}, "states_at_the_fermi_level_per_eV_per_atom": 0.36, "mean_states_per_eV_per_atom_in_ranges_from_the_fermi_level": {"−1.5 to 0 eV": 0.42, "−0.3 to 0 eV": 0.28, "0 to 0.3 eV": 0.41, "0 to 1.5 eV": 0.34}, "shares_at_the_fermi_level_percent": {"Ir 5d": 54, "Nd 5d": 22, "B 2p": 13, "the rest": 11}, "states_at_the_fermi_level_per_eV_per_atom_of_its_element": {"Nd 5d": 0.47, "Ir 5d": 0.38, "B 2p": 0.14}}, "structure": {"cell": {"a": 5.518, "c": 3.119}, "sites": [["Nd", "1a", 0, 0, 0], ["Ir", "3g", 0.5, 0, 0.5], ["B", "2c", "1/3", "2/3", 0]], "relaxed_in": "r²SCAN", "starting_structure": "a calculated one from the Materials Project"}, "ground_state": {"method": "r²SCAN", "program": "our DFT code", "energy_above_hull_meV_per_atom": 31, "magnetic_order_without_4f_moments": "none"}, "notes_on_the_results": {"notes": ["Within 1.5 eV of the Fermi level the density of states, per eV and atom and averaged over about 0.1 eV, is highest (0.83) at the lower end of that range. Within 1.5 eV of the Fermi level it is lowest (0.26) at +1.10 eV."]}, "run_times": {"this_property": ["Our DFT code, r²SCAN single point with density of states (6 atoms, 704 k-points, 4,116-point k-mesh for the density of states): 24 s on 4 vCPUs (AMD EPYC)."]}}